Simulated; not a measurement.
{"formula": "CsMoF5", "space_group": "C2/c", "property": "band gap", "method": {"name": "HSE06, without phonons or spin–orbit coupling", "program": "dft", "known_error": "In our one test on a magnet of a 4d or 5d metal HSE06's gap was about 2 eV wider than the measured one, and in 44 magnetic insulators of 3d metals it missed by 0.7 eV on average."}, "notes": ["Excitations within a partly filled d shell can absorb light far below this gap.", "An atomic sphere holds only a third to three quarters of a 4d or 5d ion's spin.", "Coordinates of k are in the reciprocal axes of the conventional cell.", "The remaining notes are on the crystal's structure and ground state.", "The gap in r²SCAN+U may be too narrow, but a U on Mo or W can also open a gap in a crystal that is really a metal.", "r²SCAN+U can choose the wrong magnetic order, or give one to a crystal that really has none."], "caution": "The crystal's structure or ground state is in some doubt; see the notes after the results.", "values": {"band_gap_eV": 2.79, "gap_type": "direct", "valence_top_at": "zone-boundary point k = (0, 0, 0.5)", "conduction_bottom_at": "zone-boundary point k = (0, 0, 0.5)", "least_direct_gap_eV": 2.79, "sizes_of_the_largest_moments_within_atomic_spheres_μB": {"Mo": 1.07}}, "structure": {"cell": {"a": 8.243, "b": 8.178, "c": 8.016, "beta": 92.55}, "sites": [["Cs", "4e", 0, 0.4619, 0.25], ["Mo", "4a", 0, 0, 0], ["F", "4e", 0, 0.0639, 0.25], ["F", "8f", -0.0545, 0.2232, 0.9457], ["F", "8f", 0.2276, -0.0524, 0.4965]], "relaxed_in": "r²SCAN+U (U = 2.7 eV on Mo)", "starting_structure": "a calculated one from the Alexandria database"}, "ground_state": {"method": "r²SCAN+U", "program": "dft", "energy_above_hull_meV_per_atom": 0, "band_gap_eV": 2.44, "magnetic_order": "antiferromagnetic"}, "notes_on_the_results": {"notes": ["The conduction bands are as low at Γ, to within 0.01 eV.", "The remaining notes are on the crystal's structure and ground state.", "The crystal's relaxation moved far from the starting structure."]}, "run_times": {"this_property": ["HSE06 single point with band energies, 2 runs (14 atoms, 30 k-points, spin-polarised): 23 s (bands at 9 k-points) and 27 s (bands at 7 k-points) on 16 vCPUs (AMD EPYC).", "PBEsol+U single point, 2 runs (14 atoms, 12 k-points, spin-polarised): 9 s each on 4 vCPUs (Intel Xeon).", "PBEsol+U search for the lowest filling of the orbitals (14 atoms, 12 k-points, spin-polarised, light settings): 30 s on 4 vCPUs (Intel Xeon).", "Together these used 17 vCPU-minutes."]}}